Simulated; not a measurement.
{"formula": "SrRhPd2B", "space_group": "P4/mmm", "property": "Bader charges", "method": {"name": "r²SCAN, with Bader's analysis of the density", "program": "our DFT code", "known_error": "In our tests on over 100 crystals, our DFT code's and VASP's mean charges of an element differed by 0.01 e in the median, and by about 0.3 e at most, in perchlorates, where our DFT code's match a calculation with all the electrons."}, "notes": ["A Bader charge is not an oxidation state: in a salt it's usually smaller, and in an alloy it also counts how the atoms share the space.", "Our own script averages the atoms' charges, and gives any maximum of the density on a bond between two like atoms of a non-metal or metalloid to those atoms.", "Electrons between the atoms, as in an electride, count as an atom's unless the density has a maximum there."], "structure": {"cell": {"a": 4.359, "c": 4.202}, "sites": [["Sr", "1a", 0, 0, 0], ["Rh", "1c", 0.5, 0.5, 0], ["Pd", "2e", 0, 0.5, 0.5], ["B", "1d", 0.5, 0.5, 0.5]], "relaxed_in": "r²SCAN", "starting_structure": "a calculated one from the Alexandria database"}, "values": {"mean_charges_e": {"Sr": 1.32, "Rh": -0.48, "Pd": -0.39, "B": -0.06}, "mean_basin_volumes_Å3": {"Sr": 15.6, "Rh": 19.2, "Pd": 18.8, "B": 7.5}}, "ground_state": {"method": "r²SCAN", "program": "our DFT code", "energy_above_hull_meV_per_atom": 93, "magnetic_order": "none"}, "run_times": {"this_property": ["Our DFT code, r²SCAN single point with Bader charges (5 atoms, 1,024 k-points): 19 s on 4 vCPUs (Intel Xeon)."]}}